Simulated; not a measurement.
{"formula": "V9O22", "space_group": "P2_1", "property": "Bader charges", "method": {"name": "r²SCAN+U (U = 1 eV on V), with Bader's analysis of the density", "program": "our DFT code", "known_error": "In our tests on over 100 crystals, our DFT code's and VASP's mean charges of an element differed by 0.01 e in the median, and by about 0.3 e at most, in perchlorates, where our DFT code's match a calculation with all the electrons."}, "notes": ["Sites are numbered by element in the order of the structure's list, and are given only where an element's atoms differ by 0.05 e or more.", "A Bader charge is not an oxidation state: in a salt it's usually smaller, and in an alloy it also counts how the atoms share the space.", "Our own script averages the atoms' charges, and gives any maximum of the density on a bond between two like atoms of a non-metal or metalloid to those atoms.", "The remaining notes are on the crystal's structure and ground state.", "r²SCAN+U can choose the wrong magnetic order, or give one to a crystal that really has none.", "A U can give moments to a compound with one d electron that really has none, as it does the metal SrVO₃, and VO₂, whose ions really pair."], "caution": "The crystal's structure or ground state is in some doubt; see the notes after the results.", "values": {"mean_charges_e": {"V": 2.32, "O": -0.95}, "charges_of_unlike_sites_e": {"V1": 2.25, "V2": 2.28, "V3": 2.31, "V4": 2.36, "V5": 2.32, "V6": 2.31, "V7": 2.35, "V8": 2.32, "V9": 2.35, "O1": -0.96, "O2": -0.83, "O3": -0.69, "O4": -1.14, "O5": -0.93, "O6": -1.09, "O7": -0.96, "O8": -0.92, "O9": -0.95, "O10": -1.13, "O11": -0.93, "O12": -1.12, "O13": -0.93, "O14": -0.9, "O15": -0.88, "O16": -0.95, "O17": -0.99, "O18": -1.03, "O19": -0.91, "O20": -0.93, "O21": -1.02, "O22": -0.66}, "mean_basin_volumes_Å3": {"V": 6.9, "O": 13.9}}, "structure": {"cell": {"a": 5.501, "b": 9.693, "c": 14.1, "beta": 91.37}, "sites": [["V", "2a", -0.0168, 0, 0.2468], ["V", "2a", 0.2224, 0.7123, 0.6023], ["V", "2a", 0.1756, 0.7358, 0.1087], ["V", "2a", 0.3381, 0.2276, 0.7513], ["V", "2a", 0.2356, 0.402, 0.0403], ["V", "2a", 0.2462, 0.0196, 0.4633], ["V", "2a", 0.1997, 0.6778, 0.3888], ["V", "2a", 0.314, 0.7037, 0.8965], ["V", "2a", 0.4993, 0.9283, 0.7411], ["O", "2a", -0.0241, 0.7617, 0.3314], ["O", "2a", 0.0491, 0.1562, 0.8437], ["O", "2a", 0.0096, 0.7902, 0.6512], ["O", "2a", 0.0236, 0.6123, 0.4964], ["O", "2a", 0.0369, 0.6305, 0.831], ["O", "2a", 0.0277, 0.8134, 0.9964], ["O", "2a", 0.2334, 0.5563, 0.6611], ["O", "2a", 0.1891, 0.8822, 0.1703], ["O", "2a", 0.229, 0.0261, 0.3441], ["O", "2a", 0.2461, 0.5778, 0.0044], ["O", "2a", 0.2713, 0.3849, 0.7966], ["O", "2a", 0.2497, 0.843, 0.4918], ["O", "2a", 0.2453, 0.4039, 0.1583], ["O", "2a", 0.2945, 0.0405, 0.6971], ["O", "2a", 0.2398, 0.5357, 0.3262], ["O", "2a", 0.303, 0.8588, 0.8301], ["O", "2a", 0.5048, 0.6029, 0.5006], ["O", "2a", 0.5152, 0.8105, 0.9926], ["O", "2a", 0.496, 0.7979, 0.6635], ["O", "2a", 0.5303, 0.2659, 0.6606], ["O", "2a", 0.4594, 0.6566, 0.1664], ["O", "2a", 0.4771, 0.1211, 0.1503]], "relaxed_in": "r²SCAN+U (U = 1 eV on V)", "starting_structure": "a calculated one from the Materials Project"}, "ground_state": {"method": "r²SCAN+U", "program": "our DFT code", "energy_above_hull_meV_per_atom": 80, "magnetic_order": "ferromagnetic", "kind_of_order_is_decided_in_this_method": false}, "notes_on_the_results": {"notes": ["The basins leave out 2% of the cell, where the density is under 0.001 electrons per bohr³.", "The remaining notes are on the crystal's structure and ground state.", "The crystal's relaxation moved far from the starting structure.", "Started from a learned potential's guess instead, DFT relaxes the crystal into another form, with space group P2_1/c and 15.01 Å³ per atom, which is 32 meV per atom lower, and which the energy above the hull doesn't count.", "The magnetic order is undecided, since the lowest states are too close to rank with confidence."]}, "run_times": {"this_property": ["Our DFT code, r²SCAN+U single point with Bader charges (62 atoms, 48 k-points, spin-polarised): 3.9 min on 16 vCPUs (AMD EPYC)."]}}